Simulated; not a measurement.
{"formula": "HgCdTe2", "space_group": "P-4m2", "property": "point defect", "of": {"defect": "Cd on Hg's site"}, "method": {"name": "HSE06 supercell at one k-point, with the atoms held where r²SCAN+rVV10 left them after a search in PBEsol, and corrected for its size", "program": "VASP 6.6.1, with our DFT code for the band gap and the permittivities, and pydefect 0.10.1 for the correction", "known_error": "This sort of defect wasn't checked systematically, but donors' levels deeper than 0.1 eV were 0.3 eV from measured ones on average, and anion vacancies' 0.5 eV."}, "notes": ["An electron that might trap itself beside it wasn't sought. Only the nearest neighbours are listed, so longer bonds may be left out.", "The remaining notes are on the crystal's structure and ground state.", "The ground state's two gaps alone don't show whether spin–orbit coupling has inverted the bands.", "With spin–orbit coupling a gap in r²SCAN+rVV10 is usually too narrow, unless the bands are inverted, so it needn't be nearer the real one than the gap without."], "caution": "Some of these results are doubtful; see the notes after them.", "values": {"host_band_gap_eV": 0.72, "stable_charges": [0], "transition_levels": []}, "structure": {"cell": {"a": 4.615, "c": 6.511}, "sites": [["Hg", "1a", 0, 0, 0], ["Cd", "1c", 0.5, 0.5, 0.5], ["Te", "2g", 0, 0.5, 0.2511]], "relaxed_in": "r²SCAN+rVV10", "starting_structure": "an ordered model of a disordered alloy, made by putting other elements into a structure from the Materials Project or the Crystallography Open Database and relaxing it with the learned potential PET-OMat"}, "ground_state": {"method": "r²SCAN+rVV10", "program": "our DFT code", "energy_above_hull_meV_per_atom": 5, "magnetic_order": "none"}, "notes_on_the_results": {"notes": ["Charges from +2 to −2 were calculated, in a supercell of 48 atoms whose images lie 12.2 Å apart. There, at one mean-value k-point, away from Γ, VASP relaxed 14 defect structures with PBEsol, and then, with r²SCAN+rVV10, the best at each charge that the defect held. A relaxation stops, often at its first step in the second functional, once it is predicted to gain under 4 meV more in the first or 8 meV in the second, and that gain is counted. One that runs out of steps may have up to 50 meV left. The size correction (after Kumagai and Oba) uses a static permittivity of 15.3 to 17.5 by axis. Across a direct gap of only 0.34 eV that permittivity may be too large, and so the correction too small.", "VASP then ran HSE06 on one of the defect's structures and on the perfect cell, with the atoms held. Those are the states that were stable in r²SCAN or might become so, and the hybrid hasn't tested any other charge. The valence-band top is the perfect cell's highest level, moved by r²SCAN's step from its k-point to the true top, and the gap of 0.7 eV is HSE06's by our DFT code. These values leave out spin–orbit coupling, which narrows the ground state's gap by 0.24 eV.", "The defect is neutral at every Fermi level, with no level found in the gap. No positive state was found to be stable in the gap. No negative state was found to be stable in the gap.", "Counting from the valence-band top, the study from r²SCAN+rVV10's energies, in the same gap, has no level in the gap.", "At a charge of 0, it has 4 Te at 2.82 Å, where Hg had 4 Te at 2.83 Å.", "Another form of this crystal is 1 meV per atom lower, so this one may be unstable to a distortion that this supercell can't hold.", "The remaining notes are on the crystal's structure and ground state.", "In r²SCAN+rVV10, a gap as narrow as this crystal's is often half the real one, or less."]}, "run_times": {"this_property": ["Our DFT code, r²SCAN single point, 2 runs (4 atoms): 6 s (64 k-points) and 9 s (256 k-points) on 4 vCPUs (AMD EPYC).", "Our DFT code, r²SCAN single point with band energies, 4 runs (4 atoms): from 7 s (150 k-points, bands at 3 k-points) to 12 s (150 k-points, bands at 90 k-points) on 4 vCPUs (AMD EPYC), summing to 34 s.", "Our DFT code, HSE06 single point (4 atoms, 108 k-points): 16 s on 16 vCPUs (AMD EPYC).", "Our DFT code, r²SCAN DFPT Γ-point phonons, permittivity and Born charges with their ground state (4 atoms, 256 k-points, 1,372-point k-mesh for the density and further k-points of its own for the field's response): 25 s on 16 vCPUs (AMD EPYC).", "pydefect, finite-size charge corrections, 13 runs: 2 to 3 s each on 4 vCPUs (AMD EPYC), summing to 27 s.", "Its runs, timed or not, include those on the perfect crystal, and the semilocal search for the defect's structures."]}}